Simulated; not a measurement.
{"formula": "Dy2O3", "space_group": "Ia-3", "property": "a dopant's or impurity's charge states, levels and formation energy", "of": {"defect": "Ni on Dy's site", "site": ["Dy", "8a", 0, 0, 0]}, "series": ["Guests on Dy's site in Dy2O3 (Ia-3)", "Ni on Dy's site in different crystals"], "results": {"r²SCAN": {"method": {"name": "r²SCAN supercell at one k-point, searched from several starting structures in PBEsol, corrected for its size, and set against HSE06's band edges, with the energies of the states that are stable or nearly so from a larger supercell of 160 atoms", "program": "VASP 6.6.1 for the supercells and the alignment of the band edges, and our DFT code for the host's permittivities, gap in HSE06 and competing phases, with our own scripts for the search, the relaxations and the size correction", "known_error": "As it's run here, against 45 measured levels of 3d metals on a site (19 in Si or Ge), this method was 0.21 eV off on average, or 17% of the gap (101% at worst), and mostly too high, where guessing mid-gap is 24% off. Any that it didn't find in the gap (8) count as at its edge. That missed our pass mark, since it often mistook the change from one guest to another. As it's run here, 30 levels of 3d metals were 0.19 eV from measured ones on average, or 22% of their mean depth, and mostly too high. Any that it didn't find in the gap (1) count as at its edge. The tests of the method as it's run here weren't blind: the calculation, and our rules for which values count, were refined after results on those cases had been seen, though nothing was fitted to them. With earlier builds and no larger supercell, a blind test passed our mark on 28 levels of Ti to Cu, nearly all in tetrahedral semiconductors, whose depths were 0.18 eV from measured ones on average (21% of the mean depth), though both in gaps of over 3.5 eV were 0.8 eV too high. Formation energies were checked only for 8 interstitial 3d metals in Si, and were 0.43 eV (16%) from measured ones on average, and mostly too low.", "formation_energies": "They are VASP's, all lowered by 0.28 eV, which is our DFT code's difference from it on single points at a charge of −1, each with its own elements. That is because VASP's PAW files here are lighter. For these runs in our DFT code, VASP's structures were stretched evenly by 0.67% in length, to its own lattice for this crystal. At a charge of +3 the shifted energy still lies about 0.13 eV above our DFT code's."}, "values": {"host_band_gap_in_HSE06_eV": 5.45, "stable_charges": [1, 0, -1, -2, -3], "further_charges_may_be_stable": true, "transition_levels": [{"charges": "+1/0", "above_valence_band_eV": 1.63, "below_conduction_band_eV": 3.82}, {"charges": "0/-1", "above_valence_band_eV": 1.86, "below_conduction_band_eV": 3.59}, {"charges": "-1/-2", "above_valence_band_eV": 4.72, "below_conduction_band_eV": 0.73}, {"charges": "-2/-3", "above_valence_band_eV": 5.1, "below_conduction_band_eV": 0.35}], "formation_energy_with_fermi_level_at_valence_band_top_eV": {"+1": 0.59, "0": 2.22, "-1": 4.09, "-2": 8.81, "-3": 13.91}, "formation_energy_with_fermi_level_in_mid_gap_eV": 1.36, "growth_for_these_energies": {"favours_the_defect": "most", "chemical_potentials_from_elements_at_0_K_eV": {"Ni": -1.39, "Dy": -7.83}, "in_equilibrium_with": ["solid DyNiO₃ from the Materials Project"]}, "unpaired_electrons_outside_4f_shells": {"+1": 0, "0": 1, "-1": 2, "-2": 1, "-3": 0}, "capture_of_a_carrier": {"charge_before": 0, "captures": "electron", "zero_phonon_line_eV": 3.59, "relaxation_energy_eV": 1.15, "mean_phonon_energy_meV": 57, "huang_rhys_factor": 20.1, "classical_barrier_to_nonradiative_capture_eV": 1.28, "emission_peak_if_radiative_eV": 2.43, "emission_width_at_300_K_eV": 0.68}}, "bader_charges": {"method": "Bader's partition of r²SCAN's density in our DFT code, on VASP's structures and spins, in units of e. They are usually much smaller than formal charges. For these runs in our DFT code, VASP's structures were stretched evenly by 0.67% in length, to its own lattice for this crystal.", "by_the_cell's_charge": {"+3": {"guest": 1.53, "atom_that_it_replaces": 2.17, "nearest_neighbours": [{"element": "O", "count": 6, "mean_charge": -1.02, "in_the_perfect_crystal": -1.44}]}, "+1": {"guest": 1.52, "atom_that_it_replaces": 2.17, "nearest_neighbours": [{"element": "O", "count": 6, "mean_charge": -1.24, "in_the_perfect_crystal": -1.44}]}, "0": {"guest": 1.42, "atom_that_it_replaces": 2.17, "nearest_neighbours": [{"element": "O", "count": 6, "mean_charge": -1.32, "in_the_perfect_crystal": -1.44}]}, "−1": {"guest": 1.28, "atom_that_it_replaces": 2.17, "nearest_neighbours": [{"element": "O", "count": 6, "mean_charge": -1.4, "in_the_perfect_crystal": -1.44}]}, "−2": {"guest": 0.67, "atom_that_it_replaces": 2.17, "nearest_neighbours": [{"element": "O", "count": 3, "mean_charge": -1.4, "in_the_perfect_crystal": -1.44}]}, "−3": {"guest": 0.11, "atom_that_it_replaces": 2.17, "nearest_neighbours": [{"element": "O", "count": 2, "mean_charge": -1.37, "in_the_perfect_crystal": -1.44}]}}}, "second_code": {"method": "Our DFT code repeated the stable states in r²SCAN as single points on VASP's structures and spins, with its own PAW files and its own energies of the elements. It then searched each for a lower electronic state, with the spin free and the atoms held. The structures, the band edges, any change in a larger supercell and any hydrogen-like estimate are taken from the first calculation, so those aren't checked. For these runs in our DFT code, VASP's structures were stretched evenly by 0.67% in length, to its own lattice for this crystal.", "levels_above_valence_band": {"(+1/0)": {"VASP_eV": 1.63, "dft_eV": 1.63, "difference_as_percent_of_the_gap": 0.0}, "(0/−1)": {"VASP_eV": 1.86, "dft_eV": 1.87, "difference_as_percent_of_the_gap": 0.1}, "(−1/−2)": {"VASP_eV": 4.72, "dft_eV": 4.72, "difference_as_percent_of_the_gap": -0.1}, "(−2/−3)": {"VASP_eV": 5.1, "dft_eV": 5.06, "difference_as_percent_of_the_gap": -0.7}}, "formation_energy_from_the_elements_in_mid_gap": {"VASP_eV": 8.09, "dft_eV": 7.81, "difference_as_percent": -3.5}, "search_by_charge": {"+3": "It found no state more than 0.05 eV lower.", "+1": "It found no state more than 0.05 eV lower.", "0": "It found no state more than 0.05 eV lower.", "−1": "It found no state more than 0.05 eV lower.", "−2": "It found no state more than 0.05 eV lower.", "−3": "It found no state more than 0.05 eV lower."}}, "g0w0": {"method": "Our DFT code ran G₀W₀ from r²SCAN, without spin–orbit coupling, on the host's own cell, with a k-mesh of 2×2×2, and on the defect's closed shells, with the supercell's 80 sites and one k-point. A closed shell's quasiparticle gives the level with the atoms held, and our own code corrects that for the cell's size, taking its charge as a point. VASP's energy of the relaxation that follows is added where an electron leaves, and subtracted where one arrives. A level that takes several electrons at once is the mean of its steps. These levels weren't converged in the cell's size or checked against measurements, and a d or f level can depend strongly on the functional from which G₀W₀ starts.", "host's_gap_eV": 5.9, "levels": {"(+1/0)": {"r²SCAN's_level_as_percent_of_HSE06's_gap": 30, "G₀W₀'s_level_above_its_valence_band_eV": 1.81, "as_percent_of_its_gap": 31, "steps": [{"from_charge": 1, "to_charge": 0, "G₀W₀'s_level_with_the_atoms_held_eV": 2.85, "r²SCAN's_relaxation_energy_eV": 1.04, "change_in_a_larger_supercell_eV": 0.01}]}, "(−2/−3)": {"r²SCAN's_level_as_percent_of_HSE06's_gap": 93, "G₀W₀'s_level_above_its_valence_band_eV": 5.55, "as_percent_of_its_gap": 94, "steps": [{"from_charge": -3, "to_charge": -2, "G₀W₀'s_level_with_the_atoms_held_eV": 4.39, "r²SCAN's_relaxation_energy_eV": 1.17, "change_in_a_larger_supercell_eV": -0.01}]}}}}, "HSE06": {"method": {"name": "HSE06 supercell at one k-point, with the atoms relaxed from where r²SCAN left them after a search in PBEsol, and also from where the other hybrid did, and corrected for its size, with r²SCAN's changes of energy in a larger supercell of 160 atoms", "program": "Our DFT code, after the semilocal runs in VASP 6.6.1, with our own scripts for the search, the relaxations and the size correction", "known_error": "As it's run here, against 45 measured levels of 3d metals on a site (19 in Si or Ge), this method was 0.18 eV off on average, or 16% of the gap (101% at worst), where guessing mid-gap is 24% off. Any that it didn't find in the gap (7) count as at its edge. That missed our pass mark, since it often mistook the change from one guest to another. As it's run here, 30 levels of 3d metals were 0.18 eV from measured ones on average, or 21% of their mean depth. Any that it didn't find in the gap (5) count as at its edge. The tests of the method as it's run here weren't blind: the calculation, and our rules for which values count, were refined after results on those cases had been seen, though nothing was fitted to them."}, "values": {"host_band_gap_eV": 5.46, "stable_charges": [1, 0, -1, -2], "further_charges_may_be_stable": true, "transition_levels": [{"charges": "+1/0", "above_valence_band_eV": 1.15, "below_conduction_band_eV": 4.31}, {"charges": "0/-1", "above_valence_band_eV": 1.43, "below_conduction_band_eV": 4.03}, {"charges": "-1/-2", "above_valence_band_eV": 5.04, "below_conduction_band_eV": 0.42}], "capture_of_a_carrier": {"charge_before": 0, "captures": "electron", "zero_phonon_line_eV": 4.03, "relaxation_energy_eV": 1.43, "mean_phonon_energy_meV": 62, "huang_rhys_factor": 23.1, "classical_barrier_to_nonradiative_capture_eV": 1.19, "emission_peak_if_radiative_eV": 2.6, "emission_width_at_300_K_eV": 0.77}}}, "DD-RSH-CAM": {"method": {"name": "DD-RSH-CAM supercell at one k-point, with the atoms relaxed from where r²SCAN left them after a search in PBEsol, and also from where the other hybrid did, and corrected for its size, with r²SCAN's changes of energy in a larger supercell of 160 atoms", "program": "Our DFT code, after the semilocal runs in VASP 6.6.1, with our own scripts for the search, the relaxations and the size correction", "known_error": "As it's run here, against 42 measured levels of 3d metals on a site (19 in Si or Ge), this method was 0.23 eV off on average, or 19% of the gap (89% at worst), where guessing mid-gap is 24% off. Any that it didn't find in the gap (7) count as at its edge. That missed our pass mark, since it often mistook the change from one guest to another. It gave no value for 3 more. As it's run here, 27 levels of 3d metals were 0.44 eV from measured ones on average, or 51% of their mean depth. We count that as a miss. Any that it didn't find in the gap (7) count as at its edge. It gave no value for 3 more, which may be the harder ones. The tests of the method as it's run here weren't blind: the calculation, and our rules for which values count, were refined after results on those cases had been seen, though nothing was fitted to them."}, "values": {"host_band_gap_eV": 6.73, "stable_charges": [1, 0, -1], "further_charges_may_be_stable": true, "transition_levels": [{"charges": "+1/0", "above_valence_band_eV": 1.5, "below_conduction_band_eV": 5.23}, {"charges": "0/-1", "above_valence_band_eV": 2.11, "below_conduction_band_eV": 4.62}], "capture_of_a_carrier": {"charge_before": 0, "captures": "electron", "zero_phonon_line_eV": 4.62, "relaxation_energy_eV": 1.26, "mean_phonon_energy_meV": 65, "huang_rhys_factor": 19.5, "classical_barrier_to_nonradiative_capture_eV": 2.23, "emission_peak_if_radiative_eV": 3.35, "emission_width_at_300_K_eV": 0.73}}}}, "agreement": "The functionals r²SCAN, HSE06 and DD-RSH-CAM agree that this defect can turn positive (a donor level) or negative (an acceptor level), but not on its charges: in r²SCAN it is stable at a charge of +1, 0, −1, −2 and −3; in HSE06 at +1, 0, −1 and −2; in DD-RSH-CAM at +1, 0 and −1. A level counts here however deep it is, and needn't dope the crystal. Further charges may be stable in each. Of the levels that can be compared, (+1/0) differs most: r²SCAN, HSE06 and DD-RSH-CAM put it 30%, 21% and 22% of the way up their gaps, and differ by 9% of the gap. These results aren't independent: the hybrids start from r²SCAN's structures and spins, or from each other's, and try no other charge, and r²SCAN takes HSE06's band edges. At a charge of +3 the two hybrids ended in different structures. Each tried the other's only where its notes say so, and no value of r²SCAN's comes from either. At a charge of 0 their spins differ, with a net moment of 1 μB in r²SCAN, 1 μB in HSE06 and 3 μB in DD-RSH-CAM.", "formation_energy_from_the_elements_in_mid_gap": {"about": "The guest comes from its element at 0 K, and any atom that it replaces returns to its own, so no compound limits their chemical potentials. The Fermi level is in the middle of HSE06's gap, and each method has its own lowest charge there. The elements have r²SCAN's structures and magnetic orders in each method, but for weak moments and moves worth under 0.05 eV, and any change that r²SCAN found in a larger supercell is added in each. Unless it's noted otherwise, the r²SCAN and rev-vdW-DF2 values are VASP's, shifted by our DFT code's difference from it on single points in r²SCAN. The HSE06 value comes from the same code and supercells as its levels, with no dispersion forces. The rev-vdW-DF2 value comes from single points in VASP on r²SCAN's structures and spins, at each charge within 0.5 eV of the lowest in r²SCAN. HSE06's and rev-vdW-DF2's formation energies haven't been checked against measurements. The shift of VASP's values is 0.28 eV downwards. The 4f electrons of Dy are held in the core, in the metal too, which may move all these values alike by some tenths of an eV.", "r²SCAN": {"program": "VASP, shifted towards our DFT code", "charge": -1, "energy_eV": 7.81}, "HSE06": {"no_value": "It isn't settled in this method."}, "rev-vdW-DF2": {"program": "VASP, shifted towards our DFT code", "charge": -1, "energy_eV": 8.22}, "agreement": {"on_the_sign": "they agree", "spread_eV": 0.41, "spread_as_percent_of_the_mean_size": 5}}, "explaining_quantities": {"about": "These are for the first supercell, and the charges that came out stable, except those whose energy is only an estimate. Each functional relaxes from the last one's structure, and stops once it's predicted to gain under 8 meV more (16 in r²SCAN, after its first step), so distances may be a few hundredths of an Å off its own minimum, or still the last one's. One k-point can split bonds that should be equal, by as much as 6% for a soft centre in a narrow gap, and so a splitting of that size doesn't show a real distortion. A guest's move off its site may be false too. Orbitals are Kohn–Sham ones at the supercell's one k-point, which misses the band edges, and count from that functional's own valence-band top with no correction for the cell's charge, so they aren't transition levels. The nearest atoms needn't all be bonded.", "host_band_edges_on_r²SCAN's_structure_with_the_mean_potentials_aligned": {"r²SCAN": {"valence_band_top_eV": 0.0, "conduction_band_bottom_eV": 4.52}, "HSE06": {"valence_band_top_eV": -0.75, "conduction_band_bottom_eV": 4.7}}, "host_static_permittivity_in_r²SCAN_principal_values": [12.7, 12.7, 12.7], "r²SCAN": {"moments_and_shares": "within VASP's atomic spheres", "nearest_atoms_of_the_replaced_atom_Å": {"O": [2.28, 2.28, 2.28, 2.28, 2.28, 2.28]}, "by_charge": {"+3": {"is_settled": false, "nearest_atoms_Å": {"O": [1.87, 1.87, 1.92, 1.94, 1.98, 2.0]}, "guest_off_its_site_Å": 0.29, "largest_move_of_a_host_atom_Å": 0.81, "the_cell's_moment_μB": 0, "highest_filled_orbital": {"eV": -0.08, "percent_on_the_guest": 2}, "lowest_empty_orbital": {"eV": 1.29, "percent_on_the_guest": 53}}, "+1": {"no_atom_moved_in_this_functional": true, "nearest_atoms_Å": {"O": [2.0, 2.0, 2.0, 2.0, 2.0, 2.01]}, "guest_off_its_site_Å": 0.0, "largest_move_of_a_host_atom_Å": 0.3, "the_cell's_moment_μB": 0, "highest_filled_orbital": {"eV": -0.02, "percent_on_the_guest": 4}, "lowest_empty_orbital": {"eV": 1.61, "percent_on_the_guest": 54}}, "0": {"no_atom_moved_in_this_functional": true, "nearest_atoms_Å": {"O": [2.01, 2.01, 2.02, 2.03, 2.29, 2.32]}, "guest_off_its_site_Å": 0.01, "largest_move_of_a_host_atom_Å": 0.28, "the_cell's_moment_μB": 1, "moment_on_the_guest_μB": 1.01, "highest_filled_orbital": {"eV": 0.51, "percent_on_the_guest": 30}, "lowest_empty_orbital": {"eV": 1.43, "percent_on_the_guest": 46}}, "-1": {"no_atom_moved_in_this_functional": true, "nearest_atoms_Å": {"O": [2.2, 2.2, 2.23, 2.24, 2.24, 2.33]}, "guest_off_its_site_Å": 0.03, "largest_move_of_a_host_atom_Å": 0.09, "the_cell's_moment_μB": 2, "moment_on_the_guest_μB": 1.68, "highest_filled_orbital": {"eV": 0.69, "percent_on_the_guest": 77}, "lowest_empty_orbital": {"eV": 3.68, "percent_on_the_guest": 86}}, "-2": {"no_atom_moved_in_this_functional": true, "nearest_atoms_Å": {"O": [1.96, 2.01, 2.02], "Dy": [3.11, 3.17, 3.18]}, "guest_off_its_site_Å": 1.05, "largest_move_of_a_host_atom_Å": 0.37, "the_cell's_moment_μB": 1, "moment_on_the_guest_μB": 1.04, "highest_filled_orbital": {"eV": 2.65, "percent_on_the_guest": 87}, "lowest_empty_orbital": {"eV": 4.63, "percent_on_the_guest": 85}}, "-3": {"nearest_atoms_Å": {"O": [1.86, 1.88, 2.71, 2.98], "Dy": [2.78, 2.84]}, "guest_off_its_site_Å": 1.4, "largest_move_of_a_host_atom_Å": 0.36, "the_cell's_moment_μB": 0, "highest_filled_orbital": {"eV": 3.35, "percent_on_the_guest": 90}, "lowest_empty_orbital": {"eV": 5.02, "percent_on_the_guest": 5}}}}, "HSE06": {"moments_and_shares": "Hirshfeld's and Voronoi's, in our DFT code", "nearest_atoms_of_the_replaced_atom_Å": {"O": [2.28, 2.28, 2.28, 2.28, 2.28, 2.28]}, "by_charge": {"+3": {"is_settled": false, "nearest_atoms_Å": {"O": [1.83, 1.83, 1.9, 1.92, 1.93, 1.95]}, "guest_off_its_site_Å": 0.28, "largest_move_of_a_host_atom_Å": 0.85, "the_cell's_moment_μB": 0, "highest_filled_orbital": {"eV": -0.09, "percent_on_the_guest": 0}, "lowest_empty_orbital": {"eV": 2.75, "percent_on_the_guest": 49}}, "+1": {"nearest_atoms_Å": {"O": [1.96, 1.96, 1.96, 1.96, 1.96, 1.96]}, "guest_off_its_site_Å": 0.0, "largest_move_of_a_host_atom_Å": 0.35, "the_cell's_moment_μB": 0, "highest_filled_orbital": {"eV": -0.03, "percent_on_the_guest": 1}, "lowest_empty_orbital": {"eV": 3.02, "percent_on_the_guest": 50}}, "0": {"nearest_atoms_Å": {"O": [1.98, 1.98, 1.99, 1.99, 2.26, 2.28]}, "guest_off_its_site_Å": 0.01, "largest_move_of_a_host_atom_Å": 0.32, "the_cell's_moment_μB": 1, "moment_on_the_guest_μB": 1.05, "highest_filled_orbital": {"eV": 0.39, "percent_on_the_guest": 14}, "lowest_empty_orbital": {"eV": 2.72, "percent_on_the_guest": 44}}, "-1": {"nearest_atoms_Å": {"O": [2.18, 2.19, 2.19, 2.21, 2.21, 2.25]}, "guest_off_its_site_Å": 0.02, "largest_move_of_a_host_atom_Å": 0.11, "the_cell's_moment_μB": 2, "moment_on_the_guest_μB": 1.75, "highest_filled_orbital": {"eV": 0.52, "percent_on_the_guest": 17}, "lowest_empty_orbital": {"eV": 5.81, "percent_on_the_guest": 2}}, "-2": {"nearest_atoms_Å": {"O": [1.99, 2.04, 2.04, 3.11, 3.11], "Dy": [3.18]}, "guest_off_its_site_Å": 0.98, "largest_move_of_a_host_atom_Å": 0.32, "the_cell's_moment_μB": 1, "moment_on_the_guest_μB": 1.02, "highest_filled_orbital": {"eV": 2.73, "percent_on_the_guest": 84}, "lowest_empty_orbital": {"eV": 5.93, "percent_on_the_guest": 3}}}}, "DD-RSH-CAM": {"moments_and_shares": "Hirshfeld's and Voronoi's, in our DFT code", "nearest_atoms_of_the_replaced_atom_Å": {"O": [2.28, 2.28, 2.28, 2.28, 2.28, 2.28]}, "by_charge": {"+3": {"is_settled": false, "nearest_atoms_Å": {"O": [1.97, 2.02, 2.04, 2.09, 2.1, 2.3]}, "guest_off_its_site_Å": 0.38, "largest_move_of_a_host_atom_Å": 1.03, "the_cell's_moment_μB": 0, "moment_on_the_guest_μB": 1.8, "highest_filled_orbital": {"eV": -0.06, "percent_on_the_guest": 4}, "lowest_empty_orbital": {"eV": 3.5, "percent_on_the_guest": 4}}, "+2": {"is_settled": false, "nearest_atoms_Å": {"O": [2.06, 2.08, 2.09, 2.12, 2.13, 2.21]}, "guest_off_its_site_Å": 0.18, "largest_move_of_a_host_atom_Å": 0.32, "the_cell's_moment_μB": 1, "moment_on_the_guest_μB": 1.83, "highest_filled_orbital": {"eV": -0.06, "percent_on_the_guest": 2}, "lowest_empty_orbital": {"eV": 3.78, "percent_on_the_guest": 3}}, "+1": {"nearest_atoms_Å": {"O": [2.09, 2.09, 2.11, 2.15, 2.16, 2.23]}, "guest_off_its_site_Å": 0.23, "largest_move_of_a_host_atom_Å": 0.31, "the_cell's_moment_μB": 0, "moment_on_the_guest_μB": 1.82, "highest_filled_orbital": {"eV": 0.14, "percent_on_the_guest": 6}, "lowest_empty_orbital": {"eV": 3.82, "percent_on_the_guest": 2}}, "0": {"nearest_atoms_Å": {"O": [2.04, 2.04, 2.06, 2.06, 2.09, 2.1]}, "guest_off_its_site_Å": 0.0, "largest_move_of_a_host_atom_Å": 0.26, "the_cell's_moment_μB": 3, "moment_on_the_guest_μB": 2.45, "highest_filled_orbital": {"eV": 0.14, "percent_on_the_guest": 1}, "lowest_empty_orbital": {"eV": 5.92, "percent_on_the_guest": 86}}, "-1": {"nearest_atoms_Å": {"O": [2.19, 2.19, 2.19, 2.21, 2.21, 2.25]}, "guest_off_its_site_Å": 0.02, "largest_move_of_a_host_atom_Å": 0.1, "the_cell's_moment_μB": 2, "moment_on_the_guest_μB": 1.85, "highest_filled_orbital": {"eV": 0.3, "percent_on_the_guest": 6}, "lowest_empty_orbital": {"eV": 7.11, "percent_on_the_guest": 2}}}}}, "structure": {"host": {"relaxed_in": "r²SCAN", "relaxed_by": "VASP 6.6.1", "cell": {"a": 10.599}, "sites": [["Dy", "8a", 0, 0, 0], ["Dy", "24d", 0.2823, 0, 0.25], ["O", "48e", 0.0986, 0.1412, 0.6295]], "starting_structure": "a calculated one from the Materials Project"}, "defect_in_r²SCAN": {"supercell_vectors_Å": [[0.0, 0.0, -10.599], [0.0, 10.599, 0.0], [10.599, 0.0, 0.0]], "the_16_nearest_atoms_from_the_guest_by_charge_Å": {"+3, not settled": [["O", -0.7, 1.21, 1.24], ["O", -1.13, 0.68, -1.32], ["O", 1.36, -1.09, 0.81], ["O", 1.1, -1.48, -0.62], ["O", 1.41, 1.11, -0.84], ["O", -1.2, -1.35, 0.85], ["Dy", -2.47, 2.1, 0.01], ["Dy", 0.16, 2.45, -2.28], ["Dy", -2.09, -0.2, 2.63], ["Dy", 2.51, -0.12, -2.59], ["Dy", 0.18, -2.86, 2.24], ["Dy", 0.25, 2.45, 2.97], ["Dy", -2.79, -0.25, -2.65], ["Dy", 2.82, 2.79, 0.05], ["Dy", -2.47, -3.15, -0.06], ["Dy", 3.07, -2.64, 0.02]], "+1": [["O", -0.83, 1.31, 1.26], ["O", 1.31, 1.26, -0.83], ["O", 1.26, -0.83, 1.31], ["O", -1.26, 0.83, -1.31], ["O", -1.31, -1.26, 0.84], ["O", 0.84, -1.32, -1.26], ["Dy", -2.24, -0.03, 2.6], ["Dy", -2.6, 2.24, 0.03], ["Dy", -0.03, 2.6, -2.24], ["Dy", 0.03, -2.6, 2.24], ["Dy", 2.24, 0.03, -2.6], ["Dy", 2.6, -2.24, -0.03], ["Dy", 0.05, 2.63, 2.97], ["Dy", 2.97, 0.05, 2.63], ["Dy", 2.64, 2.97, 0.05], ["Dy", -2.97, -0.05, -2.64]], "0": [["O", 0.85, -1.33, -1.24], ["O", 1.3, 1.28, -0.85], ["O", -1.32, -1.27, 0.86], ["O", -0.87, 1.34, 1.24], ["O", 1.39, -1.02, 1.51], ["O", -1.42, 1.03, -1.53], ["Dy", 2.22, 0.03, -2.58], ["Dy", -2.23, -0.02, 2.58], ["Dy", 2.6, -2.24, 0.02], ["Dy", -2.61, 2.24, -0.02], ["Dy", 0.04, -2.61, 2.26], ["Dy", -0.06, 2.61, -2.27], ["Dy", 2.61, 2.96, 0.04], ["Dy", -0.05, -2.62, -2.96], ["Dy", -2.63, -2.96, -0.04], ["Dy", 0.03, 2.63, 2.96]], "-1": [["O", 1.45, 1.32, -1.0], ["O", 1.34, -1.01, 1.42], ["O", -1.36, 0.97, -1.48], ["O", -1.02, 1.46, 1.35], ["O", -1.47, -1.38, 0.98], ["O", 1.04, -1.54, -1.41], ["Dy", -2.26, -0.03, 2.58], ["Dy", -0.02, 2.56, -2.27], ["Dy", -2.6, 2.23, -0.01], ["Dy", 0.01, -2.61, 2.23], ["Dy", 2.24, -0.03, -2.61], ["Dy", 2.59, -2.28, -0.04], ["Dy", 2.62, 2.94, -0.01], ["Dy", 0.0, 2.6, 2.95], ["Dy", 2.96, -0.01, 2.6], ["Dy", -2.97, -0.04, -2.64]], "-2": [["O", -1.59, 0.89, 0.73], ["O", 0.83, -1.64, 0.83], ["O", 0.96, 0.7, -1.63], ["Dy", -0.51, 1.99, 2.34], ["Dy", 2.07, 2.33, -0.6], ["Dy", 2.42, -0.6, 1.98], ["O", -2.26, -2.15, 0.61], ["O", -2.08, 0.61, -2.36], ["O", 0.71, -2.38, -2.19], ["O", 0.5, 3.23, 0.75], ["O", 0.84, 0.41, 3.23], ["O", 3.32, 0.75, 0.41], ["Dy", -2.85, -0.64, 1.99], ["Dy", -0.55, 1.98, -2.92], ["Dy", -3.14, 1.63, -0.68], ["Dy", -0.58, -3.21, 1.62]], "-3": [["O", 1.18, -1.42, 0.21], ["O", -1.36, 1.29, 0.02], ["O", -1.99, -1.84, -0.09], ["Dy", -0.16, 2.25, 1.63], ["Dy", -2.52, -0.3, 1.28], ["O", 1.22, 0.74, 2.61], ["Dy", 2.72, -0.25, 1.28], ["Dy", -0.3, -2.89, 0.94], ["O", 1.48, 1.2, -2.6], ["O", -1.29, -1.86, 2.66], ["O", -1.71, 1.08, 2.96], ["O", 0.81, 3.54, 0.05], ["O", -1.76, 0.95, -3.07], ["O", 1.02, -2.03, -2.88], ["Dy", -2.84, 1.97, -1.4], ["Dy", 2.38, -2.59, -1.34]]}}}, "notes": {"on all the methods": ["Charges from +3 to −3 were calculated, in a supercell of 80 atoms whose images lie 10.6 Å apart. There, at one mean-value k-point, away from Γ, VASP relaxed 166 defect structures with PBEsol, and then, with r²SCAN, the best at each charge that the defect held. A relaxation stops, often at its first step in the second functional, once it is predicted to gain under 4 meV more in the first or 8 meV in the second (16 after its first step), and that gain is counted. One that runs out of steps may have up to 50 meV left. The size correction (after Kumagai and Oba) uses a static permittivity of 12.7. Of the structures in PBEsol, 56 began from random distortions on the reported site, at charges of +3, +1, 0, −1, −2 and −3, and one of these came to no usable end. Where PBEsol left other forms near the best there, the lowest few were relaxed in r²SCAN too. Last, 13 in PBEsol began from the best structure of a nearby charge. That stage found no clearly lower state that is counted. Afterwards the best structure on the reported site was relaxed again in r²SCAN with another net moment: 1 μB at +2. Such starting structures were picked by the spins that the search, a hybrid or a second code had found in a first pass, by close d orbitals, or by the next charge's new spin. That gave a lower state, in the first supercell by 0.69 eV at +2 (from 3 to 1 μB). Each of two sites of Dy had its own search through the charges. The numbers here are for the site Dy1, on which the defect costs least in r²SCAN, to within 0.05 eV, at a charge of 0.", "The levels on the other site are only for information, and are from r²SCAN's energies in the first supercell, counted from HSE06's valence-band top. On Dy2 it costs 0.29 eV more in mid-gap, and has (+3/+1) at 0.75 eV; (+1/0) at 1.24 eV; (0/−1) at 1.90 eV; (−1/−2) at 4.18 eV; (−2/−3) at 4.96 eV.", "Only the nearest neighbours are listed, so longer bonds may be left out.", "An element's sites are numbered in the order in which the structure lists them.", "Every value leaves out spin–orbit coupling, which in r²SCAN narrows the host's gap by 0.02 eV (0%).", "The host was relaxed with its symmetry kept. On a coarser k-mesh that both codes took, VASP's gap with the supercell's PAW files differs from our DFT code's in HSE06 by +0.041 eV (+0.7%), and in DD-RSH-CAM by +0.044 eV (+0.7%). The conduction-band bottom is set by our DFT code's gap, so depths below it from VASP's cells would change by as much against VASP's own.", "DD-RSH-CAM's share of exact exchange comes from the electronic permittivity in r²SCAN, and wasn't made self-consistent. Fitted to the screening in the random-phase approximation on r²SCAN's bands, its inverse range is 1.41 Å⁻¹.", "The search can still miss a lower structure. In 91 settled defects of a random sample, twelve further random starting structures at each charge that they held lowered the least energy at some Fermi level by over 0.1 eV in 11, in r²SCAN's first supercell. The median of those falls was 0.4 eV (17% of the gap), and the largest 1.9 eV. Counting unstable charges too, 27 of 424 states fell by over 0.1 eV. This record's values include no such further random structures.", "Our DFT code ran the hybrids, and any G₀W₀, on VASP's lattice, where its own r²SCAN has this crystal under a pressure of 3.3 GPa. ", "To scale any error here, 0.1 eV is 1.8% of this crystal's gap in HSE06. The tests and other runs of ours that the methods' notes cite mostly used earlier builds of the programs."], "on r²SCAN": ["Aligned by the mean electrostatic potential, HSE06's valence-band top lies 0.75 eV below r²SCAN's, and its conduction-band bottom 0.18 eV above r²SCAN's, whose gap is 4.52 eV with the supercell's settings. The 4f electrons of Dy are held in the core, so any band edge, level or trapping that they would bring is left out. Unless it is said below, a deep level stays put while those edges move, so its depth changes by that edge's shift.", "With r²SCAN, VASP also relaxed the states that are stable or nearly so in a larger supercell, of 160 atoms whose images lie 15.0 Å apart, and corrected them likewise. That changed their energies by +0.04 eV at +3, −0.02 eV at +2, 0.00 eV at +1, 0.00 eV at 0, +0.02 eV at −1, −0.01 eV at −2 and −0.02 eV at −3. The results include those changes, while the structures and the relaxation that follows a capture are the first cell's. Any other charge takes the change of the nearest one that was repeated. Counting from the valence-band top, the first cell alone gave (+3/+1) at 0.28 eV; (+1/0) at 1.63 eV; (0/−1) at 1.85 eV; (−1/−2) at 4.76 eV; (−2/−3) at 5.11 eV. Not all of that is settled.", "At a charge of −1, with two unpaired electrons and 86% of the atoms' spin on one Ni, it has 6 O at 2.20 to 2.33 Å, where Dy had 6 O at 2.28 Å. At a charge of −2, with one unpaired electron and 89% of the atoms' spin on one Ni, it has 3 O at 1.96 to 2.02 Å, where Dy had 6 O at 2.28 Å (of which 3 O are now 3.18 to 3.31 Å away), and lies 1.1 Å off the site. At a charge of 0, with one unpaired electron and 74% of the atoms' spin on one Ni, it has 6 O at 2.01 to 2.32 Å, where Dy had 6 O at 2.28 Å. At a charge of +1, it has 6 O at 2.00 Å, where Dy had 6 O at 2.28 Å. At a charge of −3, it has 2 O at 1.87 Å, where Dy had 6 O at 2.28 Å (of which 4 O are now 2.71 to 3.67 Å away), and lies 1.4 Å off the site.", "At a charge of 0 the defect can capture an electron from the conduction-band bottom, which frees 3.59 eV. The atoms then move, by 2.8 amu^½ Å in mass-weighted distance, and give 1.15 eV to phonons, so the emission peaks at 2.43 eV. Of that relaxation, 0.31 eV is the correction for the cell's size, mostly for the ions' polarisation beyond it. The motion and its forces are only those within the cell. By the forces that set off that motion, the phonons' mean energy is 57 meV, and so the Huang–Rhys factor is 20. That makes the band 0.61 eV wide at half its height in the cold, and 0.68 eV at 300 K. The two states' parabolas cross 1.3 eV up, which is the classical barrier to capture without light. Any error in HSE06's gap passes into these energies. Stiff modes rule the phonons' mean energy, so the Huang–Rhys factor is a lower bound. This isn't the light of a transition within Ni's own d or f shells, which wasn't calculated. In our tests of an earlier version of this method in GaN, emission peaks were 0.15 to 0.9 eV too low, or 4 to 26% of its gap.", "At a charge of −3 at least one starting structure didn't settle, or moved atoms too far out for this cell, and is left out. Where Ni has a partly filled d or f shell, its levels are less sure, since r²SCAN misplaces such a shell. At a charge of +3 a state with two unpaired electrons lay lowest in PBEsol, but had some of its charge in a band. So the one that was kept, with no unpaired electrons, may be an excited state, and that charge more stable than it seems.", "At a charge of +3, some of the holes are in a bond between the host's own O atoms. In r²SCAN the lowest such bond that we found in the perfect crystal, calculated likewise, has its own level (+2/0) 0.33 eV above the valence-band top. The defect's state in r²SCAN lies 0.14 eV higher than it would with such holes in such bonds far away, so they are taken as the host's, and that method counts no charge from +3 up. Whether a charge more positive than +1 is stable isn't known, since that turns on an energy that this method can't give.", "These numbers aren't settled, and are only for information. With the Fermi level at the valence-band top, the formation energy came out at 0.08 eV at a charge of +3 and 0.83 eV at +2. Counted from the valence-band top, the runs put the level (+3/+1) at 0.26 eV.", "O₂ is taken as no richer than at 1000 K and 1 bar, and all else is at 0 K. With the Fermi level less than 1.36 eV below the conduction-band bottom its energy is below zero, so it would form until it had pushed the Fermi level back.", "The charge 0 is stable by only 0.12 eV, which is within this method's error, so it may not be stable at all. HSE06 often makes so wide a gap too narrow, by a few tenths of an eV or, in the widest, by over 2 eV, so levels may lie further from one edge or both than is given, and one just inside the true gap may be missed. The edges' error also passes into the formation energies of charged states, and of those with a shallow or localised carrier.", "The chemical potentials rest on energies at 0 K in r²SCAN, by our DFT code, of the elements, the host and any competing phases, each relaxed within its symmetry and searched for lower magnetic states in small cells. Those phases were picked from lists of known and predicted crystals by earlier calculations and learned potentials' estimates, so one may have been missed. Unmeasured cells that seem to be only the host with a little of the guest weren't counted.", "The formation energy depends only on the difference between the two chemical potentials, and other pairs may give the same.", "In our DFT code's runs too the 4f electrons of Dy were held in the core, which can put a potential that is counted from the metal some tenths of an eV off."], "on HSE06": ["Our DFT code then relaxed the perfect cell and 15 of the defect's structures in HSE06, on the same lattice. The perfect cell's atoms hardly moved. The valence-band top and the gap of 5.46 eV are HSE06's by our DFT code for the crystal's own cell, whose atoms were relaxed likewise, but on a k-mesh and with its symmetry kept. That widened the gap by 0.01 eV. The 4f electrons of Dy are held in the core, so any band edge, level or trapping that they would bring is left out.", "At a charge of +3, some of the holes are in a bond between the host's own O atoms. In HSE06 the lowest such bond that we found in the perfect crystal, calculated likewise, has its own level (+2/0) 0.40 eV above the valence-band top. The defect's state in HSE06 lies 0.14 eV higher than it would with such holes in such bonds far away, so they are taken as the host's, and that method counts no charge from +3 up. Whether a charge more positive than +1 is stable isn't known.", "At each structure's end our DFT code searched for a lower electronic state, with the net spin free. The atoms were held in that search, so it can miss a state that is lower only once they have moved. For the states that count it found none more than 0.03 eV lower.", "At a charge of +3 the defect was also relaxed from the structure and spin that it has in DD-RSH-CAM, which gave no clearly lower state that it holds tightly. At a charge of +2 the defect was also relaxed from the structure and spin that it has in DD-RSH-CAM, which gave no clearly lower state that it holds tightly. At a charge of +1 the defect was also relaxed from the structure and spin that it has in DD-RSH-CAM, which gave no clearly lower state that it holds tightly. At a charge of 0 the defect was also relaxed from the structure and spin that it has in DD-RSH-CAM, which gave no clearly lower state that it holds tightly.", "With r²SCAN, VASP also relaxed the states that are stable or nearly so in a larger supercell, of 160 atoms whose images lie 15.0 Å apart, and corrected them likewise. That changed their energies by +0.04 eV at +3, −0.02 eV at +2, 0.00 eV at +1, 0.00 eV at 0, +0.02 eV at −1, −0.01 eV at −2 and −0.02 eV at −3. HSE06 wasn't run in that cell, and its energies at those charges are given the same changes. Any other charge takes the change of the nearest one that was repeated.", "As the Fermi level rises through the gap, the defect's charge seems to go from +3 to +1, then 0, then −1, then −2. (+3/+1) isn't settled, and came out 0.33 eV above the valence-band top and 5.13 eV below the conduction-band bottom. It takes more than one electron at once (negative U), and there the charge +2 lies 0.12 eV higher. (+1/0) lies 1.15 eV above the valence-band top and 4.31 eV below the conduction-band bottom. (0/−1) lies 1.43 eV above the valence-band top and 4.03 eV below the conduction-band bottom. (−1/−2) lies 5.04 eV above the valence-band top and 0.42 eV below the conduction-band bottom.", "Counting from the valence-band top, the study from r²SCAN's energies, in HSE06's gap of 5.45 eV on r²SCAN's structure, has (+3/+1) at 0.26 eV; (+1/0) at 1.63 eV; (0/−1) at 1.87 eV; (−1/−2) at 4.73 eV; (−2/−3) at 5.10 eV. Not all of that study's levels are settled.", "At a charge of −1, with two unpaired electrons and 88% of the atoms' spin on one Ni, it has 6 O at 2.18 to 2.25 Å, where Dy had 6 O at 2.28 Å. At a charge of 0, with one unpaired electron and 75% of the atoms' spin on one Ni, it has 6 O at 1.98 to 2.28 Å, where Dy had 6 O at 2.28 Å. At a charge of −2, with one unpaired electron and 89% of the atoms' spin on one Ni, it has 3 O at 1.99 to 2.04 Å, where Dy had 6 O at 2.28 Å (of which 3 O are now 3.11 to 3.20 Å away), and lies 1.0 Å off the site. At a charge of +1, it has 6 O at 1.96 Å, where Dy had 6 O at 2.28 Å. At a charge of +3, it has 6 O at 1.83 to 1.95 Å, where Dy had 6 O at 2.28 Å, and lies 0.3 Å off the site, and 2 O atoms have moved 0.7 to 0.8 Å towards the defect's site, and two O have formed a bond of 1.47 Å.", "At a charge of −3 it can rearrange, but the best such structure that was found misses being stable by 0.22 eV where it comes nearest: it has 2 O at 1.87 Å, where Dy had 6 O at 2.28 Å (of which 4 O are now 2.72 to 3.64 Å away), and lies 1.4 Å off the site.", "The defect's own relaxation in HSE06 gained 0.11 eV at +3, 0.37 eV at +2, 0.09 eV at +1, 0.04 eV at 0, 0.03 eV at −1, 0.03 eV at −2 and 0.01 eV at −3.", "At a charge of 0 the defect can capture an electron from the conduction-band bottom, which frees 4.03 eV. The atoms then move, by 2.6 amu^½ Å in mass-weighted distance, and give 1.43 eV to phonons, so the emission peaks at 2.60 eV. Of that relaxation, 0.32 eV is the correction for the cell's size, mostly for the ions' polarisation beyond it. The motion and its forces are only those within the cell. By the forces that set off that motion, the phonons' mean energy is 62 meV, and so the Huang–Rhys factor is 23. That makes the band 0.70 eV wide at half its height in the cold, and 0.77 eV at 300 K. The two states' parabolas cross 1.2 eV up, which is the classical barrier to capture without light. Any error in HSE06's gap passes into these energies. Stiff modes rule the phonons' mean energy, so the Huang–Rhys factor is a lower bound. This isn't the light of a transition within Ni's own d or f shells, which wasn't calculated. This hybrid's light, as it's calculated here, wasn't checked against measurement.", "At a charge of −3 at least one starting structure didn't settle, or moved atoms too far out for this cell, and is left out. Where Ni has a partly filled d or f shell, its levels are less sure, since its starting structures and spins come from semilocal functionals, and a hybrid too can misplace such a shell.", "HSE06 often makes so wide a gap too narrow, by a few tenths of an eV or, in the widest, by over 2 eV, so levels may lie further from one edge or both than is given, and one just inside the true gap may be missed."], "on DD-RSH-CAM": ["Our DFT code then relaxed the perfect cell and 16 of the defect's structures in DD-RSH-CAM, on the same lattice. The perfect cell's atoms hardly moved. The valence-band top and the gap of 6.73 eV are DD-RSH-CAM's by our DFT code for the crystal's own cell, whose atoms were relaxed likewise, but on a k-mesh and with its symmetry kept. That narrowed the gap by 0.01 eV. The 4f electrons of Dy are held in the core, so any band edge, level or trapping that they would bring is left out. DD-RSH-CAM's share of exact exchange falls from 100% at short range to 25% at long range, which is the inverse of the crystal's electronic permittivity, and is half way between at 0.3 Å.", "A charge of +2 or +3 isn't counted, since its last carriers may belong to the host, and stay near the defect only in so small a cell. But it may be a real state of the defect.", "At each structure's end our DFT code searched for a lower electronic state, with the net spin free. The atoms were held in that search, so it can miss a state that is lower only once they have moved. At a charge of +3 the state that counts is that search's, with opposed moments and no net spin, and lies 1.30 eV below the state with no net spin from which the search began, which is part of its gain on relaxing. At a charge of +1 the state that counts is that search's, with opposed moments and no net spin, and lies 1.45 eV below the state with no net spin from which the search began, which is part of its gain on relaxing. At a charge of −3 the state that counts is that search's, with opposed moments and no net spin, and lies 0.70 eV below the state with no net spin from which the search began, which is part of its gain on relaxing.", "At a charge of +3 the defect was also relaxed from the structure and spin that it has in HSE06, which gave no clearly lower state that it holds tightly. At a charge of +2 the defect was also relaxed from the structure and spin that it has in HSE06, which gave no clearly lower state that it holds tightly. At a charge of +1 the defect was also relaxed from the structure and spin that it has in HSE06, which gave no clearly lower state that it holds tightly. At a charge of 0 the defect was also relaxed from the structure and spin that it has in HSE06, which gave no clearly lower state that it holds tightly. At a charge of −3 the defect was also relaxed from the structure and spin that it has in HSE06, which gave no clearly lower state that it holds tightly.", "With r²SCAN, VASP also relaxed the states that are stable or nearly so in a larger supercell, of 160 atoms whose images lie 15.0 Å apart, and corrected them likewise. That changed their energies by +0.04 eV at +3, −0.02 eV at +2, 0.00 eV at +1, 0.00 eV at 0, +0.02 eV at −1, −0.01 eV at −2 and −0.02 eV at −3. DD-RSH-CAM wasn't run in that cell, and its energies at those charges are given the same changes. Any other charge takes the change of the nearest one that was repeated.", "As the Fermi level rises through the gap, the defect's charge seems to go from +3 to +2, then +1, then 0, then −1. (+3/+2) isn't settled, and came out 1.19 eV above the valence-band top and 5.54 eV below the conduction-band bottom. (+2/+1) isn't settled, and came out 1.39 eV above the valence-band top and 5.33 eV below the conduction-band bottom. (+1/0) lies 1.50 eV above the valence-band top and 5.23 eV below the conduction-band bottom. (0/−1) lies 2.11 eV above the valence-band top and 4.62 eV below the conduction-band bottom.", "Counting from the valence-band top, the study from r²SCAN's energies, in HSE06's gap of 5.5 eV, has (+3/+1) at 0.26 eV; (+1/0) at 1.63 eV; (0/−1) at 1.87 eV; (−1/−2) at 4.73 eV; (−2/−3) at 5.10 eV. That puts (+3/+1) 5.20 eV, (+1/0) 3.82 eV, (0/−1) 3.59 eV, (−1/−2) 0.73 eV and (−2/−3) 0.36 eV below HSE06's conduction-band bottom. Not all of that study's levels are settled.", "At a charge of −1, with two unpaired electrons and 93% of the atoms' spin on one Ni, it has 6 O at 2.19 to 2.25 Å, where Dy had 6 O at 2.28 Å. At a charge of 0, with three unpaired electrons and 82% of the atoms' spin on one Ni, it has 6 O at 2.04 to 2.10 Å, where Dy had 6 O at 2.28 Å. At a charge of +1, it has 6 O at 2.09 to 2.23 Å, where Dy had 6 O at 2.28 Å. At a charge of +2, with one unpaired electron and 88% of the atoms' spin on one Ni and three O, it has 6 O at 2.06 to 2.21 Å, where Dy had 6 O at 2.28 Å. At a charge of +3, it has 6 O at 1.97 to 2.30 Å, where Dy had 6 O at 2.28 Å, and lies 0.4 Å off the site, and one O atom has moved 1.0 Å off its site, and two O have formed a bond of 1.48 Å.", "The defect's own relaxation in DD-RSH-CAM gained 1.58 eV at +3, 1.05 eV at +2, 1.69 eV at +1, 0.20 eV at 0, 0.03 eV at −1, 0.09 eV at −2 and 0.75 eV at −3.", "At a charge of 0 the defect can capture an electron from the conduction-band bottom, which frees 4.62 eV. The atoms then move, by 1.8 amu^½ Å in mass-weighted distance, and give 1.26 eV to phonons, so the emission peaks at 3.35 eV. Of that relaxation, 0.33 eV is the correction for the cell's size, mostly for the ions' polarisation beyond it. The motion and its forces are only those within the cell. By the forces that set off that motion, the phonons' mean energy is 65 meV, and so the Huang–Rhys factor is 20. That makes the band 0.67 eV wide at half its height in the cold, and 0.73 eV at 300 K. The two states' parabolas cross 2.2 eV up, which is the classical barrier to capture without light. Any error in DD-RSH-CAM's gap passes into these energies. Stiff modes rule the phonons' mean energy, so the Huang–Rhys factor is a lower bound. This isn't the light of a transition within Ni's own d or f shells, which wasn't calculated. This hybrid's light, as it's calculated here, wasn't checked against measurement.", "At a charge of −3 at least one starting structure didn't settle, or moved atoms too far out for this cell, and is left out. Where Ni has a partly filled d or f shell, its levels are less sure, since its starting structures and spins come from semilocal functionals, and a hybrid too can misplace such a shell.", "In our tests on oxides of Zn, Cd or main-group metals, DD-RSH-CAM's gap was usually wider than the measured one, in nine of them by 0.7 eV on average. So this gap may be too wide, and levels may lie nearer one edge or both than is given.", "The search can miss holes that are trapped on separate anions, and the hybrid was given a further start for them only where its notes say so, on one choice of atoms. So a state with several holes may lie lower than any here, by some tenths of an eV or more, which would move or add levels on the valence band's side.", "No charge more positive than +3 was calculated, though it may reach one, so a level may be missing, and the formation energy too high."]}, "run_times": ["HSE06 single point, with a search for lower states, in our DFT code, 2 runs (80 atoms): 390 to 599 s each on 8 vCPUs (AMD EPYC).", "HSE06 relaxation, with a search for lower states, in our DFT code, 16 runs (80 atoms): 262 to 10,586 s each on 8 vCPUs (AMD EPYC, Intel Xeon).", "HSE06 band edges of the host in our DFT code (40 atoms): 62 s on 16 vCPUs (AMD EPYC).", "HSE06 relaxation of the host's own cell in our DFT code (40 atoms): 125 s on 8 vCPUs (AMD EPYC).", "HSE06 band edges of the host in our DFT code (40 atoms): 200 s on 8 vCPUs (Intel Xeon).", "DD-RSH-CAM single point, with a search for lower states, in our DFT code, 2 runs (80 atoms): 574 to 1,356 s each on 8 vCPUs (AMD EPYC).", "DD-RSH-CAM relaxation, with a search for lower states, in our DFT code, 17 runs (80 atoms): 232 to 29,383 s each on 8 vCPUs (AMD EPYC, Intel Xeon).", "DD-RSH-CAM band edges of the host in our DFT code (40 atoms): 78 s on 16 vCPUs (AMD EPYC).", "DD-RSH-CAM relaxation of the host's own cell in our DFT code (40 atoms): 244 s on 8 vCPUs (AMD EPYC).", "DD-RSH-CAM band edges of the host in our DFT code (40 atoms): 572 s on 8 vCPUs (Intel Xeon).", "HSE06 single point of a reference in our DFT code, 2 runs (1 to 2 atoms): 31 to 104 s each on 8 vCPUs (AMD EPYC).", "r²SCAN single point, with a search for lower states, in our DFT code, 7 runs (80 atoms): 59 to 159 s each on 8 vCPUs (AMD EPYC).", "r²SCAN single point of a reference in our DFT code, 2 runs (1 to 2 atoms): 4 to 5 s each on 8 vCPUs (AMD EPYC).", "G₀W₀ of the host in our DFT code (40 atoms): 27 s on 16 vCPUs (Intel Xeon).", "G₀W₀ of a doped supercell in our DFT code, 2 runs (80 atoms): 98 to 216 s each on 16 vCPUs (AMD EPYC, Intel Xeon)."]}